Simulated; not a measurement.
{"formula": "ZrRu3B2", "space_group": "P6/mmm", "property": "altermagnetism and spin splitting", "method": {"name": "r²SCAN", "program": "dft", "known_error": "Its classing of a given order agreed with a second analysis for all 137 antiferromagnets in our tests, so it is as sure as the calculated order and structure."}, "caution": "The crystal's structure or ground state is in some doubt; see the notes after the results.", "structure": {"cell": {"a": 5.415, "c": 2.969}, "sites": [["Zr", "1a", 0, 0, 0], ["Ru", "3g", 0.5, 0, 0.5], ["B", "2c", "1/3", "2/3", 0]], "relaxed_in": "r²SCAN", "starting_structure": "a calculated one from the Alexandria database"}, "values": {"is_altermagnet": false, "largest_spin_moment_within_a_sphere_μB": 0.15}, "ground_state": {"method": "r²SCAN", "program": "dft", "energy_above_hull_meV_per_atom": 51, "magnetic_order": "antiferromagnetic", "kind_of_order_is_decided_in_this_method": false}, "notes_on_the_results": {"notes": ["In the calculated order, spins are parallel out to 2.97 Å, and opposed in 2/3 of the Zr–Zr pairs at 5.42 Å and in none at 5.94 Å. The real crystal's pattern can be another.", "It isn't an altermagnet, since a translation takes one spin's atoms to the other's, which makes the two spins' bands the same at every k-point. None of the orders that were searched is one.", "The remaining notes are on the crystal's structure and ground state.", "The magnetic order is undecided, since the lowest states are too close to rank with confidence. DFT often gives a metal weak moments that the real one lacks, so this one's may not be real."]}}